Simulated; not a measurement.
{"formula": "V2Fe4GeSi", "space_group": "P4/mmm", "property": "orbital make-up of the electronic states", "method": {"name": "r²SCAN, with Löwdin's projections of the states", "program": "our DFT code", "known_error": "In our tests on 61 crystals, our DFT code and VASP agreed within 0.05 eV on a centre and 1 point on a share nine times in ten, but another choice of orbitals often changes a share by 10 to 60% of itself, and typically moves a centre by 0.1 eV, or by 0.3 for an early metal's d and 0.7 for a metal's p."}, "notes": ["Our DFT code projects the states on free atoms' orbitals, made orthogonal by Löwdin's method, and our own script averages over energy, so counts and shares are approximate.", "A shell's centre is the mean energy of the middle 80% of its filled states, over all its element's atoms, and its marks are the means around their 10% and 90% points. Its count includes its share of the bonds, so a formally empty shell has one too.", "Energies are from the Fermi level, and states are counted down to −12 eV, or −17 for V 3d, Ge 4s, Ge 4p and Si 3p. A shell may have gaps between its marks, so its centre is a mean and needn't be a level. Weight in a distant band can pull a mark far out, and the centre too.", "Densities of states are of both spins, and are converged to about 5%, except beside narrow peaks and in dips. Those at the Fermi level are averaged over about 0.1 eV, so beside a steep edge they take in its tail.", "The rest of the states lies in shells that aren't named, such as most elements' outer s, or in no orbital, as between the atoms. Most metals' empty p shells aren't projected on, so their neighbours' counts and shares take in part of that weight.", "The remaining notes are on the crystal's structure and ground state.", "r²SCAN puts the magnetic metals Cr, Fe and Co too low in energy beside many of their compounds, so one that has been made can seem unstable, most of all where that element is among its competing phases.", "r²SCAN can give a metal moments that are too large, or that the real one lacks, and can choose the wrong order."], "caution": "The crystal's structure or ground state is in some doubt; see the notes after the results.", "structure": {"cell": {"a": 3.997, "c": 5.763}, "sites": [["V", "1a", 0, 0, 0], ["V", "1d", 0.5, 0.5, 0.5], ["Fe", "4i", 0, 0.5, 0.2452], ["Ge", "1b", 0, 0, 0.5], ["Si", "1c", 0.5, 0.5, 0]], "relaxed_in": "r²SCAN", "starting_structure": "a calculated one from the Open Quantum Materials Database"}, "values": {"filled_shells": {"V 3d": {"electrons_per_atom": 4.0, "centre_eV": -2.73, "lower_mark_eV": -5.4, "upper_mark_eV": -1.1}, "Fe 3d": {"electrons_per_atom": 7.0, "centre_eV": -2.41, "lower_mark_eV": -4.6, "upper_mark_eV": -0.8}, "Ge 4s": {"electrons_per_atom": 1.4, "centre_eV": -10.62, "lower_mark_eV": -11.7, "upper_mark_eV": -6.8}, "Ge 4p": {"electrons_per_atom": 3.3, "centre_eV": -4.92, "lower_mark_eV": -6.8, "upper_mark_eV": -2.3}, "Si 3p": {"electrons_per_atom": 3.2, "centre_eV": -4.85, "lower_mark_eV": -6.7, "upper_mark_eV": -2.2}}, "states_at_the_fermi_level_per_eV_per_atom": 0.35, "mean_states_per_eV_per_atom_in_ranges_from_the_fermi_level": {"−1.5 to 0 eV": 0.84, "−0.3 to 0 eV": 0.34, "0 to 0.3 eV": 0.45, "0 to 1.5 eV": 0.99}, "shares_at_the_fermi_level_percent": {"Fe 3d": 55, "V 3d": 30, "Si 3p": 4, "Ge 4p": 4, "the rest": 7}, "states_at_the_fermi_level_per_eV_per_atom_of_its_element": {"V 3d": 0.41, "Fe 3d": 0.38, "Ge 4s": 0.009, "Ge 4p": 0.1, "Si 3p": 0.11}}, "ground_state": {"method": "r²SCAN", "program": "our DFT code", "energy_above_hull_meV_per_atom": 36, "magnetic_order": "antiferromagnetic"}, "notes_on_the_results": {"notes": ["Within 1.5 eV of the Fermi level the density of states, per eV and atom and averaged over about 0.1 eV, is highest (2.31) at the upper end of that range. Within 1.5 eV of the Fermi level it is lowest (0.32) at −0.10 eV.", "The remaining notes are on the crystal's structure and ground state.", "In its magnetic order, a distortion strains the crystal by up to 1.9%, which is averaged out in the structure that is given."]}, "run_times": {"this_property": ["Our DFT code, r²SCAN single point with density of states (16 atoms, 252 k-points, 12×12×12 k-mesh for the density of states, spin-polarised): 2.0 min on 16 vCPUs (AMD EPYC)."]}}